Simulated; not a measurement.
{"formula": "Zr2Ag", "space_group": "P4/nmm", "property": "plasma frequency and Fermi velocity", "method": {"name": "r²SCAN", "program": "The DFT code and BoltzTraP2 26.3.1", "known_error": "In our tests on 28 metals, its plasma frequencies missed the measured ones by 13% in the median and were mostly too high, most of all in the magnets Fe and FeSn, at 1.7 and 2.6 times the measured."}, "notes": ["BoltzTraP2 interpolated the bands from 385 irreducible k-points. The sums over the Fermi surface are at 300 K, without spin–orbit coupling. The plasma frequency is Drude's, unscreened. All electrons are taken to have one mean free path λ, which isn't calculated. Correlations that make electrons heavier are left out."], "values": {"plasma_frequency_eV": 4.15, "rms_fermi_velocity_1e5_m_per_s": 3.66, "resistivity_times_mean_free_path_1e-16_ohm_m2": 11.3, "lowest_plasma_frequency_eV": 3.35, "highest_plasma_frequency_eV": 4.5, "resistivity_times_mean_free_path_along_best_axis_1e-16_ohm_m2": 9.54, "resistivity_times_mean_free_path_along_worst_axis_1e-16_ohm_m2": 18.1}, "structure": {"origin_choice": 2, "cell": {"a": 3.398, "c": 10.984}, "sites": [["Zr", "2c", 0.25, 0.25, 0.0964], ["Zr", "2c", 0.25, 0.25, 0.7217], ["Ag", "2c", 0.25, 0.25, 0.431]], "relaxed_in": "r²SCAN", "starting_structure": "a calculated one from the Alexandria database"}, "ground_state": {"method": "r²SCAN", "program": "dft", "energy_above_hull_meV_per_atom": 65, "magnetic_order": "none"}, "notes_on_the_results": {"notes": ["The plasma frequency is 4.50 eV in the ab plane and 3.35 along c, with a root mean square of 4.15. On their own k-mesh, these sums have 1.04 states per eV and atom at the Fermi level.", "The resistivity times λ is 9.54 × 10⁻¹⁶ Ω m² in the ab plane and 18.1 along c, with a harmonic mean of 11.3.", "The remaining notes are on the crystal's structure and ground state.", "The crystal lies 65 meV per atom above another structure of this formula, a measured one (COD 1509570) in space group I4/mmm."]}, "run_times": {"this_property": ["r²SCAN single point with band energies, 2 runs (6 atoms, 384 k-points): 16 s (bands at 164 k-points) and 17 s (bands at 72 k-points) on 4 vCPUs (Intel Xeon).", "r²SCAN single point with band energies, 3 runs (6 atoms, 384 k-points): from 6 s (bands at 385 k-points) to 11 s (bands at 320 k-points) on 16 vCPUs (Intel Xeon), summing to 27 s.", "BoltzTraP2, band interpolation and Boltzmann transport, 3 runs (6 atoms, 6 bands): from 4 s (72 irreducible k-points) to 6 s (385 irreducible k-points) on 4 vCPUs (AMD EPYC), summing to 14 s.", "Together these used 10 vCPU-minutes."]}}